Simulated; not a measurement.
{"formula": "BaPdPt2Ga4", "space_group": "R-3m", "property": "Bader charges", "method": {"name": "r²SCAN, with Bader's analysis of the density", "program": "our DFT code", "known_error": "In our tests on over 100 crystals, our DFT code's and VASP's mean charges of an element differed by 0.01 e in the median, and by about 0.3 e at most, in perchlorates, where our DFT code's match a calculation with all the electrons."}, "notes": ["Sites are numbered by element in the order of the structure's list, and are given only where an element's atoms differ by 0.05 e or more.", "A Bader charge is not an oxidation state: in a salt it's usually smaller, and in an alloy it also counts how the atoms share the space.", "Our own script averages the atoms' charges, and gives any maximum of the density on a bond between two like atoms of a non-metal or metalloid to those atoms.", "Electrons between the atoms, as in an electride, count as an atom's unless the density has a maximum there.", "The values leave out spin–orbit coupling."], "structure": {"cell": {"a": 4.309, "c": 29.249}, "sites": [["Ba", "3a", 0, 0, 0], ["Pd", "3b", 0, 0, 0.5], ["Pt", "6c", 0, 0, 0.2256], ["Ga", "6c", 0, 0, 0.1331], ["Ga", "6c", 0, 0, 0.4097]], "relaxed_in": "r²SCAN", "starting_structure": "a calculated one from the Alexandria database"}, "values": {"mean_charges_e": {"Ba": 1.24, "Pd": -0.4, "Pt": -1.21, "Ga": 0.4}, "charges_of_unlike_sites_e": {"Ga1": 0.71, "Ga2": 0.08}, "mean_basin_volumes_Å3": {"Ba": 28.6, "Pd": 15.9, "Pt": 24.0, "Ga": 16.1}}, "ground_state": {"method": "r²SCAN", "program": "our DFT code", "energy_above_hull_meV_per_atom": 86, "magnetic_order": "none"}, "run_times": {"this_property": ["Our DFT code, r²SCAN single point with Bader charges (8 atoms, 722 k-points): 28 s on 4 vCPUs (AMD EPYC)."]}}